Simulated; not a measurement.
{"formula": "HfSe2Cl12", "space_group": "Fdd2", "property": "refractive index and optical absorption", "method": {"name": "r²SCAN+rVV10 by independent particles, moved to HSE06's gap, without excitons, local fields, phonons or spin–orbit coupling", "program": "dft", "known_error": "In our tests on three crystals of molecules or rare-gas atoms the refractive index was 6 to 9% too high, partly because their relaxed cells are denser than the measured ones."}, "notes": ["The onsets rest on HSE06's gap, which is too narrow in such crystals, and leave out excitons, which lower a real edge and so take back much of that error, or reverse it. In our two tests, that gap lay 0.3 and 0.4 eV above the measured edge of absorption.", "Coordinates of k are in the reciprocal axes of the conventional cell.", "The remaining notes are on the crystal's structure and ground state.", "In a crystal of molecules, the gap in r²SCAN+rVV10 was typically 35 to 45% narrower than by G₀W₀ in our tests."], "caution": "Some of these results are doubtful; see the notes after them.", "structure": {"cell": {"a": 11.572, "b": 12.636, "c": 21.527}, "sites": [["Hf", "8a", 0, 0, 0], ["Se", "16b", 0.0089, 0.2198, 0.5821], ["Cl", "16b", 0.1141, 0.1644, 0.5045], ["Cl", "16b", 0.1184, 0.1595, 0.6569], ["Cl", "16b", 0.1211, 0.1595, 0.9996], ["Cl", "16b", 0.1189, 0.4065, 0.0799], ["Cl", "16b", 0.1204, 0.4188, 0.5814], ["Cl", "16b", 0.1242, 0.1697, 0.1718]], "relaxed_in": "r²SCAN+rVV10", "starting_structure": "a measured one from the Crystallography Open Database"}, "values": {"refractive_index_at_long_wavelengths": 2.08, "electronic_permittivity": 4.31, "refractive_index_at_589_nm": 2.17, "refractive_index_at_589_nm_by_polarisation": {"along a": 2.16, "along b": 2.16, "along c": 2.2}, "birefringence_at_long_wavelengths": 0.037, "birefringence_at_589_nm": 0.039, "abbe_number": 15, "onset_of_direct_absorption_at_1_per_μm_eV": 4.14, "onset_above_band_gap_eV": 0.05, "onset_of_direct_absorption_at_10_per_μm_eV": 4.22, "direct_absorption_at_589_nm_per_μm": 0, "efficiency_of_an_ideal_solar_cell_0.5_μm_thick_by_direct_absorption_percent": 0.0}, "ground_state": {"method": "r²SCAN+rVV10", "program": "dft", "energy_above_hull_meV_per_atom": 0, "magnetic_order": "none"}, "notes_on_the_results": {"notes": ["Every transition is moved up by 0.85 eV, which makes the least direct gap 4.13 eV, as in HSE06. The band gap in HSE06 is 4.09 eV, and without phonons nothing is absorbed between the two.", "The transition across r²SCAN+rVV10's least direct gap, at a point near k = (0.47, 0.47, 0.11), is weak: its Kane energy 2|p|²/m is 0.03 eV, as a mean over polarisations (0.00 along a, 0.09 along b and 0.00 along c). The first transition at that point whose mean Kane energy is 1 eV or more lies 0.23 eV higher. But absorption is strong just above that gap, so the transition across the least direct gap doesn't describe the edge.", "The polarisations' onsets lie close together: their spread, from where one reaches 1 per μm to where all do, is 0.02 eV.", "Up to 11 eV, the mean ε₂, smoothed by 0.1 eV, has peaks of 7.9 at 4.6 eV, 5.0 at 6.1 eV, 1.9 at 8.8 eV and 5.3 at 9.7 eV.", "Spin–orbit coupling, which is left out, narrows the least direct gap by 0.07 eV, and may move the onsets by as much."]}, "run_times": {"this_property": ["HSE06 single point with band energies (30 atoms, 9 k-points, bands at 6 k-points): 2.8 min on 16 vCPUs (Intel Xeon).", "r²SCAN+rVV10 single point with independent-particle optics (30 atoms, 32 k-points, 293 bands, k·p interpolation between the k-points): 1.8 min on 16 vCPUs (Intel Xeon).", "r²SCAN+rVV10 single point with independent-particle optics (30 atoms, 32 k-points, 1 k-point for the optics, 71 empty bands): 96 s on 16 vCPUs (Intel Xeon).", "Together these used 99 vCPU-minutes."]}}